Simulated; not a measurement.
{"formula": "ScTiSb", "space_group": "P4/nmm", "property": "Mössbauer parameters", "of": {"nucleus": "121Sb"}, "method": {"name": "r²SCAN", "program": "dft", "known_error": "In our tests its isomer shifts missed 16 measured ones by 0.5 mm/s on average, and its quadrupole couplings missed 83 measured ones of various elements, three of them Sb's, by 10% in the median."}, "notes": ["The parameters are for atoms at rest. Velocities are for the γ ray of 37.13 keV. The coupling is eQVzz, for the ground level's tabulated quadrupole moment Q of −543 mb (Stone, IAEA, INDC(NDS)-0833, 2021).", "The hyperfine field rests on the calculated magnetic order, leaves out its orbital and dipolar parts, and isn't given as a value. At Sb in Pd₂MnSb it was 15% too large (Phys. Rev. C 13, OSTI 7362589).", "The isomer shift is against InSb, from the density at the nucleus by a straight line that is fitted to the measured shifts of 16 sites. In our tests that line put InSb itself at +0.47 mm/s, and not at zero. How well it ranks similar crystals hasn't been tested.", "Spin–orbit coupling is left out, which can move the gradients at and beside Sb. In our tests it moved some heavy elements' by next to nothing, and Bi's in Bi₂Se₃ by over half.", "The gradients are those of the magnetic state, whose order, uneven filling of the orbitals or slight distortion can give a site a gradient or an asymmetry that the structure's symmetry forbids.", "The remaining notes are on the crystal's structure and ground state.", "r²SCAN can give a metal moments that are too large, or that the real one lacks, and can choose the wrong order."], "caution": "The crystal's structure or ground state is in some doubt; see the notes after the results.", "values": {"sites": {"Sb": {"isomer_shift_mm_per_s": 2.22, "quadrupole_coupling_mm_per_s": -0.37, "Vzz_1e21_V_per_m2": 0.84, "asymmetry": 0.65, "Vzz_axis": "at 63° to its shortest bond (to Ti)", "contact_hyperfine_field_T": null}}}, "structure": {"origin_choice": 2, "cell": {"a": 4.059, "c": 7.641}, "sites": [["Sc", "2c", 0.25, 0.25, 0.348], ["Ti", "2a", 0.75, 0.25, 0], ["Sb", "2c", 0.25, 0.25, 0.7343]], "relaxed_in": "r²SCAN", "starting_structure": "a calculated one from the Alexandria database"}, "ground_state": {"method": "r²SCAN", "program": "dft", "energy_above_hull_meV_per_atom": 0, "magnetic_order": "antiferromagnetic"}, "notes_on_the_results": {"notes": ["At Sb the calculation gives a contact hyperfine field of size 4.7 T.", "By Löwdin's projections, Sb's valence shell holds 1.52 s and 4.04 p electrons, of which the p orbital along the axis of Vzz holds 1.36 electrons, and the two across it 1.34 each on average. These counts move charge from anions to cations, so they compare only between sites with like neighbours, and to about 0.03 electron. In our tests an imbalance of under 0.2 electron followed the gradient poorly. In a few test crystals an s electron was worth about −19 mm/s of shift, and a p electron +1.", "The remaining notes are on the crystal's structure and ground state.", "In its magnetic order, a distortion strains the crystal by up to 0.8% and shifts atoms by up to 0.02 Å, which is averaged out in the structure that is given."]}, "run_times": {"this_property": ["r²SCAN single point with electric field gradients, 2 runs (12 atoms, spin-polarised): 45 s (336 k-points) and 94 s (792 k-points) on 16 vCPUs (AMD EPYC).", "r²SCAN single point (12 atoms, 400 k-points, spin-polarised): 69 s on 16 vCPUs (AMD EPYC).", "Together these used 55 vCPU-minutes."]}}